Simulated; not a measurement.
{"formula": "Ca6Bi2AsP", "space_group": "P2_1/c", "property": "point defect", "of": {"defect": "O on Bi's site"}, "method": {"name": "r²SCAN+rVV10 supercell at one k-point, searched from several starting structures in PBEsol, corrected for its size, and set against HSE06's band edges", "program": "VASP 6.6.1, with our DFT code for the band edges and the permittivity, and pydefect 0.10.1 for the correction"}, "notes": ["Charges from +1 to −1 were calculated, in a supercell of 60 atoms whose images lie 10.9 Å apart. There, at one mean-value k-point, away from Γ, VASP relaxed 13 defect structures with PBEsol, and then, with r²SCAN+rVV10, the best at each charge that the defect held. A relaxation stops, often at its first step in the second functional, once it is predicted to gain under 4 meV more in the first or 8 meV in the second, and that gain is counted. One that runs out of steps may have up to 50 meV left. The size correction (after Kumagai and Oba) uses a static permittivity of 17 to 25 by axis.", "O₂ is taken as no richer than at 1000 K and 1 bar, and all else is at 0 K.", "The remaining notes are on the crystal's structure and ground state.", "Without spin–orbit coupling, the gap in r²SCAN+rVV10 of a compound of Pb, Bi or Po can be far wider than the real one, as it is in PbTe and Bi₂Te₃.", "With spin–orbit coupling a gap in r²SCAN+rVV10 is usually too narrow, so it needn't be nearer the real one than the gap without."], "values": {"host_band_gap_eV": 1.37, "stable_charges": [1, 0], "transition_levels": [{"charges": "+1/0", "above_valence_band_eV": 1.04, "below_conduction_band_eV": 0.32}], "formation_energy_with_fermi_level_at_valence_band_top_eV": {"+1": 1.39, "0": 2.43, "-1": 3.85}, "formation_energy_with_fermi_level_in_mid_gap_eV": 2.07, "growth_for_these_energies": {"favours_the_defect": "most", "chemical_potentials_from_elements_at_0_K_eV": {"O": -5.84, "Bi": -0.97}, "in_equilibrium_with": ["the phases into which the crystal would decompose, in its place", "solid Ca₃As₂ from our own calculations", "solid Ca₃BiAs from Alexandria", "solid Ca₅Bi₂As (structure by analogy)", "solid Ca₄Bi₂O from the Materials Project"]}, "unpaired_electrons": {"+1": 0, "0": 1}, "capture_of_a_carrier": {"charge_before": 0, "captures": "hole", "zero_phonon_line_eV": 1.04, "relaxation_energy_eV": 0.54, "mean_phonon_energy_meV": 23, "huang_rhys_factor": 23.8, "classical_barrier_to_nonradiative_capture_eV": 0.12, "emission_peak_if_radiative_eV": 0.5, "emission_width_at_300_K_eV": 0.41}}, "structure": {"cell": {"a": 7.514, "b": 7.875, "c": 13.065, "beta": 125.12}, "sites": [["Ca", "4e", 0.1447, 0.0444, 0.2525], ["Ca", "4e", 0.2504, 0.6944, 0.054], ["Ca", "4e", 0.3635, 0.1993, 0.0547], ["Bi", "4e", 0.2678, 0.0653, 0.7499], ["As", "2a", 0, 0, 0], ["P", "2d", 0.5, 0, 0.5]], "relaxed_in": "r²SCAN+rVV10", "starting_structure": "a calculated one from the Alexandria database"}, "ground_state": {"method": "r²SCAN+rVV10", "program": "our DFT code", "energy_above_hull_meV_per_atom": 6, "magnetic_order": "none"}, "notes_on_the_results": {"notes": ["Aligned by the mean electrostatic potential, HSE06's valence-band top lies 0.14 eV below r²SCAN+rVV10's, and its conduction-band bottom 0.05 eV below r²SCAN+rVV10's, whose gap is 1.28 eV with the supercell's settings. These values leave out spin–orbit coupling, which narrows the ground state's gap by 0.28 eV. Unless it is said below, a deep level stays put while those edges move, so its depth changes by that edge's shift.", "No negative state was found to be stable in the gap (though the crossing (0/−1) lies only 0.05 eV inside the conduction band).", "At a charge of +1, it has 4 Ca at 2.26 to 2.39 Å, where Bi had 8 Ca at 3.20 to 3.77 Å (of which 5 Ca are now 5.02 to 5.84 Å away), and lies 2.0 Å off the site, and 2 Ca atoms have moved 0.7 to 0.8 Å off their sites. At a charge of 0, with one unpaired electron and 35% of the atoms' spin on two Ca and one O, it has 4 Ca at 2.24 to 2.32 Å, where Bi had 8 Ca at 3.20 to 3.77 Å (of which 5 Ca are now 4.97 to 5.43 Å away), and lies 2.1 Å off the site, and one Ca atom has moved 0.8 Å towards the defect's site.", "These energies put the crystal 6 meV per atom above its competing phases of other formulas, which is within the functional's error, so it is taken as level with them, which narrows the chemical potentials' range or fixes them.", "At a charge of 0 the defect can capture a hole from the valence-band top, which frees 1.04 eV. The atoms then move, by 6.4 amu^½ Å in mass-weighted distance, and give 0.54 eV to phonons, so the emission peaks at 0.50 eV. Of that relaxation, 0.11 eV is the correction for the cell's size, mostly for the ions' polarisation beyond it. The motion and its forces are only those within the cell. By the forces that set off that motion, the phonons' mean energy is 23 meV, and so the Huang–Rhys factor is 24. That makes the band 0.26 eV wide at half its height in the cold, and 0.41 eV at 300 K. The two states' parabolas cross 0.12 eV up, which is the classical barrier to capture without light. Any error in HSE06's gap passes into these energies. Stiff modes rule the phonons' mean energy, so the Huang–Rhys factor is a lower bound. In our tests in GaN, this method's emission peaks were 0.15 to 0.9 eV too low.", "At a charge of +1 and 0 it has moved so far that it is really an interstitial beside a vacancy. Only the nearest neighbours are listed, so longer bonds may be left out."], "on_the_method": {"known_error": "Twenty donors' levels were 0.15 eV from measured ones on average, but the seven deeper than 0.1 eV were 0.4 off and the worst 1.4; formation energies were 0.5 eV off for Schottky and Frenkel pairs, nearly all in halides, and a like calculation of neutral oxygen vacancies was 0.8 eV off."}}, "run_times": {"this_property": ["Our DFT code, r²SCAN single point (20 atoms, 18 k-points): 19 s on 4 vCPUs (AMD EPYC).", "Our DFT code, r²SCAN single point (20 atoms, 72 k-points): 20 s on 16 vCPUs (AMD EPYC).", "Our DFT code, r²SCAN single point with band energies (20 atoms, 18 k-points, bands at 53 k-points): 23 s on 16 vCPUs (AMD EPYC).", "Our DFT code, r²SCAN single point with band energies (20 atoms, 18 k-points, bands at 5 k-points): 26 s on 4 vCPUs (AMD EPYC).", "Our DFT code, HSE06 single point (20 atoms, 24 k-points): 3.4 min on 32 vCPUs (Intel Xeon).", "Our DFT code, r²SCAN single point with band energies (20 atoms, 36 k-points, bands at 4 k-points): 7 s on 16 vCPUs (AMD EPYC).", "Our DFT code, r²SCAN DFPT Γ-point phonons, permittivity and Born charges with their ground state (20 atoms, 36 k-points, further k-points of its own for the field's response): 4.8 min on 16 vCPUs (Intel Xeon).", "pydefect, finite-size charge corrections, 13 runs: 1 to 3 s each on 4 vCPUs, summing to 31 s.", "Its runs, timed or not, include those on the perfect crystal, and any on an element, but not those behind its hull of competing phases."]}}